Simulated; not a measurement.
{"material": "amorphous Hf₀.₆Nb₀.₄O₂.₂ on monolayer MoS₂", "family": "amorphous insulators on monolayer channels", "design": {"channel": "MoS2", "host": "Hf", "guest": "Nb", "share": 0.4, "nitrogen": 0}, "what": "one cell of amorphous Hf₀.₆Nb₀.₄O₂.₂", "formula": "Hf18Nb12O66", "method": "Quenched from the melt with the learned potential PET-MAD, which also gave the vibrations, and relaxed with its cell in r²SCAN (our DFT code). The gap with vibrations is from one snapshot, so its difference from the gap at rest is noisy. A gap is at Γ. It passes over one filled level for every 20 anions, and up to as many empty ones that are spread over fewer than ten atoms. The optical permittivity is from r²SCAN in VASP.", "check_against_measurements": {"summary": "This method failed its check, against 20 barriers for holes by photoemission on MoS₂ and WS₂ of one or more layers. A change of insulator was 1.31 eV off (root mean square), where 0.5 was allowed and predicting no change gives 1.28. The values were 1.0 eV off, and the worst, one each of TiO₂ and ZnO, 2.5 eV. Three changes of channel on silica were 0.95 eV off, against 0.57. Six conduction edges by internal photoemission were from 0.4 eV too low to 1.4 eV too high. These figures are from before hydrogen was tethered to the anions in the melt. The channel's gap, which the barrier for electrons subtracts, is unchecked, as are the density, the permittivity and the bonds.", "properties": {}}, "caveats": ["By our own rule, a cell is partly crystallised if its cations' strongest Bragg peak is over half a perfect crystal's. Glassy ones have 0.15 to 0.4 of it, and some lie between.", "The hybrid's gaps of these glasses can miss those of real films by about 2 eV either way. Silica's is 9.9 eV against a measured 8.9 (Afanas'ev and Stesmans, 2000)."], "quench_ps": 14.1, "partly_crystallised": false, "density_g_cm3": 6.534, "optical_permittivity_zz": 4.083, "gap_ev": {"r2scan": 4.082, "hse06": 5.046, "dielectric_dependent_pbe0": 5.771, "dielectric_dependent_pbe0_with_vibrations": 5.586}, "cations": {"Hf": {"anions_around": 6.278, "median_bond_angstrom": 2.106}, "Nb": {"anions_around": 5.583, "median_bond_angstrom": 1.962}}, "largest_force_left_ev_angstrom": 0.026, "structure_from_learned_potential": {"lattice_angstrom": [[11.147, 0.0, 0.0], [0.0, 11.147, 0.0], [0.0, 0.0, 11.147]], "sites_fractional": [["Hf", 0.3471, 0.9261, 0.87], ["O", 0.9947, 0.1788, 0.294], ["Hf", 0.0344, 0.307, 0.156], ["O", 0.9333, 0.4126, 0.5581], ["O", 0.1847, 0.9513, 0.7792], ["O", 0.8115, 0.0208, 0.4033], ["Hf", 0.5006, 0.1397, 0.669], ["Hf", 0.8792, 0.5835, 0.541], ["Hf", 0.0885, 0.3839, 0.8874], ["Hf", 0.4693, 0.2634, 0.4141], ["Nb", 0.2619, 0.4254, 0.5896], ["Nb", 0.4544, 0.9663, 0.33], ["Nb", 0.0165, 0.2777, 0.6189], ["O", 0.5807, 0.2665, 0.5561], ["O", 0.1465, 0.3946, 0.2803], ["O", 0.7321, 0.7035, 0.5082], ["O", 0.5049, 0.6892, 0.0818], ["O", 0.6636, 0.4907, 0.1341], ["Hf", 0.7191, 0.1495, 0.4929], ["O", 0.6774, 0.0794, 0.6633], ["O", 0.8664, 0.3679, 0.1788], ["O", 0.9645, 0.2505, 0.7916], ["O", 0.1499, 0.0512, 0.4435], ["O", 0.7415, 0.7131, 0.2529], ["O", 0.1213, 0.1382, 0.6704], ["O", 0.759, 0.0592, 0.9058], ["Hf", 0.3381, 0.0987, 0.1177], ["O", 0.8867, 0.7345, 0.0478], ["O", 0.4692, 0.0135, 0.9731], ["Nb", 0.3664, 0.3354, 0.8796], ["O", 0.5465, 0.327, 0.2606], ["O", 0.1457, 0.3065, 0.5021], ["O", 0.636, 0.2429, 0.0414], ["O", 0.9737, 0.6623, 0.6711], ["O", 0.0324, 0.6282, 0.2071], ["Hf", 0.0895, 0.088, 0.8816], ["O", 0.9663, 0.717, 0.4372], ["O", 0.7869, 0.067, 0.1576], ["O", 0.7659, 0.5482, 0.6826], ["O", 0.3558, 0.1588, 0.3165], ["Nb", 0.802, 0.1607, 0.7704], ["O", 0.9958, 0.0028, 0.0141], ["O", 0.3633, 0.7527, 0.8809], ["O", 0.2548, 0.4773, 0.902], ["Hf", 0.041, 0.6431, 0.0172], ["O", 0.96, 0.5293, 0.8887], ["O", 0.3585, 0.1653, 0.5579], ["Hf", 0.372, 0.6146, 0.9909], ["O", 0.2392, 0.0309, 0.9805], ["O", 0.7211, 0.2876, 0.7953], ["Nb", 0.7487, 0.4238, 0.2839], ["O", 0.7051, 0.6188, 0.9194], ["O", 0.2169, 0.6596, 0.0788], ["O", 0.4633, 0.6902, 0.5026], ["O", 0.3712, 0.3947, 0.7076], ["O", 0.3563, 0.3965, 0.4505], ["O", 0.9566, 0.9842, 0.7893], ["Hf", 0.6294, 0.0526, 0.0481], ["O", 0.958, 0.879, 0.2491], ["O", 0.847, 0.7911, 0.8035], ["O", 0.3554, 0.9132, 0.4647], ["O", 0.5485, 0.8304, 0.3198], ["Nb", 0.9004, 0.0372, 0.2675], ["O", 0.0319, 0.2434, 0.9928], ["Nb", 0.5448, 0.3649, 0.0949], ["Nb", 0.2133, 0.541, 0.2188], ["O", 0.2448, 0.6523, 0.3407], ["O", 0.1831, 0.183, 0.1721], ["Hf", 0.8657, 0.9068, 0.9485], ["O", 0.168, 0.834, 0.5906], ["O", 0.3319, 0.9455, 0.2176], ["Hf", 0.1823, 0.1953, 0.3573], ["O", 0.0786, 0.7591, 0.8878], ["Hf", 0.289, 0.7367, 0.4906], ["Hf", 0.0411, 0.8248, 0.7315], ["O", 0.5573, 0.081, 0.4282], ["O", 0.4039, 0.9881, 0.7089], ["Hf", 0.2387, 0.0178, 0.5976], ["O", 0.8723, 0.1791, 0.5957], ["O", 0.3586, 0.496, 0.1609], ["O", 0.6955, 0.8757, 0.0336], ["O", 0.4742, 0.2192, 0.8203], ["O", 0.4809, 0.4588, 0.9527], ["O", 0.1199, 0.4, 0.7052], ["Nb", 0.6041, 0.6858, 0.4105], ["O", 0.3953, 0.2677, 0.0484], ["O", 0.6155, 0.5279, 0.3684], ["O", 0.2208, 0.2478, 0.8684], ["Nb", 0.9136, 0.7161, 0.2849], ["Nb", 0.8304, 0.6207, 0.8117], ["Hf", 0.6764, 0.6983, 0.0788], ["O", 0.75, 0.2885, 0.3815], ["O", 0.0912, 0.4602, 0.0639], ["O", 0.2421, 0.5877, 0.5846], ["O", 0.8544, 0.5344, 0.3555], ["O", 0.5237, 0.0649, 0.1915]]}, "structure_after_r2scan": {"lattice_angstrom": [[11.061, -0.098, 0.01], [-0.098, 10.606, -0.024], [0.01, -0.024, 11.665]], "sites_fractional": [["Hf", 0.3553, 0.9397, 0.8593], ["O", 0.9937, 0.1805, 0.2928], ["Hf", 0.0348, 0.3025, 0.1461], ["O", 0.9361, 0.4122, 0.5503], ["O", 0.189, 0.967, 0.7797], ["O", 0.8033, 0.0162, 0.415], ["Hf", 0.4873, 0.1838, 0.675], ["Hf", 0.882, 0.5871, 0.5436], ["Hf", 0.086, 0.3809, 0.8788], ["Hf", 0.4788, 0.2738, 0.4044], ["Nb", 0.2762, 0.4008, 0.585], ["Nb", 0.4498, 0.9662, 0.3303], ["Nb", 0.016, 0.275, 0.6203], ["O", 0.5822, 0.2831, 0.5493], ["O", 0.1469, 0.3978, 0.2668], ["O", 0.7393, 0.711, 0.4974], ["O", 0.5093, 0.6958, 0.0701], ["O", 0.6652, 0.4966, 0.1369], ["Hf", 0.7124, 0.1477, 0.5067], ["O", 0.6576, 0.0966, 0.674], ["O", 0.8655, 0.3627, 0.1784], ["O", 0.956, 0.2667, 0.7843], ["O", 0.161, 0.0464, 0.4333], ["O", 0.748, 0.7105, 0.2493], ["O", 0.0993, 0.1223, 0.6338], ["O", 0.7568, 0.0686, 0.9108], ["Hf", 0.3364, 0.0855, 0.1202], ["O", 0.8832, 0.729, 0.0382], ["O", 0.468, 0.0104, 0.9814], ["Nb", 0.3672, 0.3288, 0.8879], ["O", 0.5557, 0.3242, 0.2533], ["O", 0.1459, 0.3134, 0.4957], ["O", 0.6316, 0.2509, 0.0407], ["O", 0.9758, 0.6648, 0.6718], ["O", 0.035, 0.6318, 0.2003], ["Hf", 0.0922, 0.0734, 0.9136], ["O", 0.9809, 0.7112, 0.4369], ["O", 0.7756, 0.0725, 0.1714], ["O", 0.7622, 0.551, 0.6774], ["O", 0.3557, 0.1684, 0.3136], ["Nb", 0.7899, 0.1737, 0.7766], ["O", 0.9905, 0.9885, 0.0312], ["O", 0.3698, 0.7589, 0.8687], ["O", 0.257, 0.4793, 0.8941], ["Hf", 0.0419, 0.6453, 0.0148], ["O", 0.9624, 0.529, 0.8836], ["O", 0.351, 0.1872, 0.5533], ["Hf", 0.3725, 0.6241, 0.9838], ["O", 0.2415, 0.0041, 0.9893], ["O", 0.7138, 0.3091, 0.8028], ["Nb", 0.7485, 0.4143, 0.2833], ["O", 0.7068, 0.6101, 0.9183], ["O", 0.2211, 0.6682, 0.0761], ["O", 0.4694, 0.6868, 0.5025], ["O", 0.3836, 0.36, 0.7107], ["O", 0.3658, 0.4095, 0.4466], ["O", 0.9618, 0.9905, 0.8091], ["Hf", 0.6284, 0.0544, 0.0533], ["O", 0.9524, 0.8809, 0.2571], ["O", 0.8442, 0.7924, 0.8024], ["O", 0.3586, 0.9102, 0.4668], ["O", 0.5457, 0.8257, 0.3184], ["Nb", 0.8856, 0.0393, 0.2802], ["O", 0.021, 0.2382, 0.986], ["Nb", 0.538, 0.373, 0.0965], ["Nb", 0.2199, 0.5504, 0.2135], ["O", 0.2511, 0.6519, 0.3418], ["O", 0.1785, 0.1738, 0.1673], ["Hf", 0.8594, 0.9046, 0.9483], ["O", 0.1773, 0.8292, 0.5994], ["O", 0.3215, 0.9382, 0.2289], ["Hf", 0.1794, 0.1983, 0.351], ["O", 0.0827, 0.7609, 0.8861], ["Hf", 0.2915, 0.7259, 0.4948], ["Hf", 0.0468, 0.8302, 0.7375], ["O", 0.5527, 0.0869, 0.4238], ["O", 0.4033, 0.0118, 0.7021], ["Hf", 0.2427, 0.0183, 0.5882], ["O", 0.8594, 0.1792, 0.6087], ["O", 0.3651, 0.498, 0.1569], ["O", 0.6963, 0.8766, 0.0347], ["O", 0.4792, 0.2085, 0.8436], ["O", 0.4809, 0.4618, 0.9535], ["O", 0.1333, 0.3848, 0.7037], ["Nb", 0.6064, 0.6841, 0.4098], ["O", 0.3876, 0.2662, 0.0506], ["O", 0.6145, 0.5176, 0.3692], ["O", 0.2176, 0.2339, 0.8743], ["Nb", 0.9182, 0.7071, 0.2929], ["Nb", 0.826, 0.6146, 0.8086], ["Hf", 0.6838, 0.6884, 0.0788], ["O", 0.7498, 0.2775, 0.3814], ["O", 0.0917, 0.4581, 0.0537], ["O", 0.2576, 0.572, 0.5914], ["O", 0.8544, 0.5285, 0.3584], ["O", 0.518, 0.0602, 0.1908]]}, "run_times": ["r²SCAN and HSE06 on the channel in our DFT code, 2 runs (3 to 12 atoms): 8 to 30 s each on 16 vCPUs (AMD EPYC, Intel Xeon).", "melt, quench and vibrations of the glass with PET-MAD, 6 runs (96 atoms): 1,964 to 2,461 s each on 4 vCPUs (AMD EPYC).", "r²SCAN relaxation of the glass in our DFT code, 6 runs (96 atoms): 124 to 821 s each on 16 vCPUs (AMD EPYC).", "levels of the glass in our DFT code, once with HSE06 and twice with dielectric-dependent PBE0, 6 runs (96 atoms): 454 to 756 s each on 16 vCPUs (AMD EPYC, Intel Xeon).", "melt and quench of the film with PET-MAD, 16 runs (124 atoms): 992 to 2,353 s each on 4 vCPUs (AMD EPYC, Intel Xeon).", "relaxation of the sheet on the film with PET-MAD and D3, 16 runs (160 atoms): 532 to 794 s each on 4 vCPUs (AMD EPYC).", "r²SCAN+rVV10 relaxation of the stack in our DFT code, 16 runs (160 atoms): 77 to 261 s each on 16 vCPUs (AMD EPYC, Intel Xeon)."]}